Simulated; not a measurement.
{"material": "amorphous Zn₄₁In₃₈Sn₂₁ oxide", "family": "amorphous oxide semiconductors", "design": {"base": "Zn", "second": "Sn", "second_percent": 21, "third": "In", "third_percent": 38, "fourth": null, "fourth_percent": 0}, "nominal_atomic_percent": {"In": 15.83, "O": 58.33, "Sn": 8.75, "Zn": 17.08}, "method": "One cell of this glass, which learned potentials quenched from the melt and DFT then relaxed. One cell's values scatter about the glass's. Springs kept the hot anions from pairing. So fast a quench leaves more disorder than a real glass has, and the composition may really crystallise or unmix. VASP then calculated the cells in r²SCAN+rVV10 at one k-point, without spin. A cell counts as relaxed if no force is over 0.15 eV/Å. A learned potential proposes how the ions follow a strain or a field, and directions in which it slides are pinned. That can leave one cell's modulus a fifth too high. The moduli are Voigt's averages, an upper bound. Neighbours are counted within 1.32 times the cation's usual distance to its three nearest anions, and their means are over the cations. The mean bond length averages each kind of bond's median. The formation energy is from the elements' crystals and molecules, whose runs had their own cutoff and k-meshes, with no correction. The electrons' responses are plain r²SCAN's. ε∞ is from our DFT code, by perturbation theory on a 3×3×3 mesh, with the cells as VASP had relaxed them. The ions' part of κ is VASP's, with Born charges from a finite field at one k-point. The spectrum is VASP's, of independent electrons on a 3×3×3 mesh, with the empty bands raised by HSE06's shift. Tauc's line is fitted where α is 30,000 to 200,000 per cm, and no gap is given where it ends well below the cells' lowest transitions. The index is at 633 nm, from our DFT code's ε∞, with that spectrum's dispersion.", "check_against_measurements": {"summary": "Against measurements on dense films and bulk glasses of oxides and oxynitrides, this method's mean error, and its root-mean-square error in a change, were: density 1% low and 5% (45 cases); Young's modulus 18% low and 21% (29 cases); index 1% high and 3% (34 cases); dielectric constant κ 3% low and 37% (76 cases); Tauc gap 13% low and 23% (31 cases, and 1 with no value). Over amorphous materials of all sorts, they were 1% high and 2% for 50 bond lengths, and 1% high and 13% for 53 coordination numbers. No formation energy or thermal conductivity was compared. Those cases had ε∞ from VASP's finite field at one k-point, so the index and κ with our DFT code's ε∞ haven't been compared with measurements.", "properties": {"density": {"bar": "met", "least_change_taken_as_resolved": "12%"}, "Young's modulus": {"bar": "missed, with an error in a change of 21% (23% among films), against a bar of 11% and 64% for predicting no change", "least_change_taken_as_resolved": "26%"}, "refractive index": {"bar": "missed, with an error in a change of 4.1% among films, against a bar of 3.5% and 19% for predicting no change", "least_change_taken_as_resolved": "7%"}, "dielectric constant κ": {"bar": "missed, with an error in a change of 37% (45% among films), against a bar of 15% and 90% for predicting no change", "least_change_taken_as_resolved": "57%"}, "mean bond length": {"bar": "missed, with an error in a change of 2.7% among films, against a bar of 2% and 22% for predicting no change", "least_change_taken_as_resolved": "4%"}, "mean coordination number": {"bar": "missed, with an error in a change of 13% (15% among films), against a bar of 10% and 69% for predicting no change", "least_change_taken_as_resolved": "17%"}}}, "atoms_in_the_cell": {"In": 16, "O": 59, "Sn": 9, "Zn": 17}, "density_g_per_cm3": 6.375, "youngs_modulus_gpa": 92.222, "mean_coordination": 5.167, "mean_bond_length_angstrom": 2.081, "formation_energy_ev_per_atom": -1.678, "static_dielectric_constant": 15.179, "refractive_index": 2.177, "bulk_modulus_gpa": 97.658, "shear_modulus_gpa": 34.344, "electronic_dielectric_constant": 4.416, "hse06_gap_between_levels_at_gamma_ev": 2.115, "failures": [], "structure_from_the_learned_potential": {"cubic_cell_side_angstrom": 11.02, "positions_angstrom": {"In": [[4.545, 5.263, 9.179], [4.982, 2.242, 0.481], [2.925, 7.845, 7.926], [6.037, 8.702, 8.862], [3.268, 10.16, 10.861], [8.395, 0.14, 2.514], [3.697, 10.93, 5.712], [0.628, 0.465, 2.692], [6.24, 7.836, 1.54], [10.376, 2.955, 9.4], [8.037, 2.02, 6.046], [0.624, 1.858, 6.026], [8.502, 6.312, 9.534], [3.041, 6.435, 1.211], [9.986, 4.524, 6.655], [6.576, 4.843, 0.873]], "O": [[9.464, 1.157, 9.871], [0.891, 2.291, 10.635], [3.77, 3.495, 10.064], [1.865, 8.679, 3.993], [10.039, 4.83, 10.266], [10.967, 7.956, 5.724], [9.837, 1.511, 2.246], [6.662, 3.2, 10.732], [6.451, 0.876, 1.642], [10.36, 10.258, 3.954], [10.198, 7.381, 10.895], [4.316, 4.222, 4.354], [8.423, 0.082, 6.762], [7.998, 9.059, 2.298], [2.426, 5.822, 3.169], [6.782, 10.704, 9.198], [7.275, 0.43, 4.342], [0.59, 5.224, 5.481], [7.072, 8.733, 10.813], [2.224, 5.728, 8.404], [6.186, 2.133, 7.372], [2.885, 6.528, 5.76], [4.577, 0.693, 10.277], [7.742, 7.718, 8.012], [3.6, 3.131, 1.733], [7.908, 6.344, 0.565], [4.887, 6.989, 8.021], [6.762, 5.192, 8.761], [8.197, 8.435, 5.172], [2.375, 9.471, 6.695], [8.53, 5.738, 5.828], [4.05, 4.046, 7.333], [2.345, 8.394, 1.046], [2.256, 3.029, 5.546], [8.823, 3.145, 7.832], [6.021, 6.256, 5.246], [1.715, 0.406, 4.736], [1.62, 5.381, 0.172], [4.369, 1.647, 4.517], [4.619, 10.013, 4.055], [6.312, 5.768, 2.7], [4.036, 9.195, 9.184], [10.508, 7.026, 3.001], [1.412, 10.547, 10.029], [3.335, 0.885, 7.609], [9.909, 2.744, 5.233], [10.126, 6.225, 8.054], [0.216, 0.076, 7.006], [0.654, 3.424, 7.624], [5.509, 10.043, 6.759], [2.51, 10.985, 1.891], [8.929, 4.608, 2.817], [1.302, 7.957, 9.304], [6.949, 3.393, 4.943], [4.858, 9.525, 1.215], [4.416, 7.505, 2.78], [1.101, 2.609, 2.985], [4.883, 6.079, 0.199], [10.42, 10.085, 0.953]], "Sn": [[3.328, 9.299, 2.687], [0.521, 6.161, 9.635], [7.167, 9.976, 5.699], [4.267, 6.174, 4.284], [7.513, 5.146, 4.211], [2.212, 4.714, 6.656], [0.693, 9.787, 5.457], [2.967, 2.907, 3.643], [1.015, 6.815, 4.306]], "Zn": [[5.302, 0.554, 8.272], [10.998, 0.595, 10.889], [8.943, 8.84, 0.488], [9.681, 6.036, 1.508], [9.259, 7.492, 6.618], [5.169, 3.135, 5.853], [0.672, 8.842, 10.992], [10.166, 3.165, 3.238], [8.512, 0.246, 8.629], [7.055, 3.264, 8.75], [1.756, 10.747, 8.196], [9.434, 8.514, 3.615], [2.124, 3.48, 0.359], [6.254, 10.618, 0.113], [5.521, 0.606, 3.325], [3.437, 2.503, 8.514], [6.581, 6.298, 7.074]]}}, "structure_relaxed_by_dft": {"cubic_cell_side_angstrom": 10.892, "positions_angstrom": {"In": [[4.652, 5.187, 9.11], [4.765, 2.657, 0.506], [3.005, 7.763, 7.634], [5.942, 8.768, 8.591], [3.296, 10.151, 10.727], [8.275, 0.178, 2.554], [3.698, 10.84, 5.756], [0.647, 0.342, 2.587], [6.181, 7.652, 1.093], [10.07, 3.034, 9.478], [7.958, 1.823, 6.047], [0.626, 1.69, 6.322], [8.289, 6.195, 9.726], [2.973, 6.326, 0.976], [9.996, 4.379, 6.605], [7.508, 4.238, 1.224]], "O": [[9.217, 1.178, 9.927], [0.941, 2.356, 10.473], [3.445, 3.738, 10.103], [1.827, 8.616, 3.79], [9.295, 4.479, 10.803], [0.021, 7.788, 5.662], [9.768, 1.466, 2.131], [6.473, 3.407, 10.557], [6.426, 1.22, 1.775], [10.209, 10.065, 3.803], [10.12, 7.272, 10.588], [3.9, 4.196, 4.682], [8.349, 10.808, 6.781], [7.846, 9.138, 1.842], [2.469, 5.771, 2.938], [6.616, 10.636, 9.351], [7.249, 0.348, 4.402], [0.716, 5.138, 5.423], [7.318, 8.077, 10.07], [2.19, 5.739, 8.104], [6.161, 1.995, 7.434], [2.988, 6.585, 5.474], [4.427, 0.972, 10.311], [7.48, 8.087, 7.146], [3.493, 3.231, 1.961], [7.804, 6.305, 1.028], [4.892, 6.982, 7.925], [6.81, 5.249, 8.539], [8.045, 8.296, 4.555], [2.387, 9.355, 6.469], [8.549, 5.576, 5.722], [4.166, 4.094, 7.345], [2.424, 8.335, 0.954], [2.077, 2.896, 5.617], [8.743, 3.044, 7.776], [5.988, 6.181, 5.082], [1.649, 0.477, 4.635], [1.199, 5.399, 0.223], [4.361, 1.644, 4.643], [4.604, 9.944, 4.02], [5.992, 4.925, 2.732], [3.926, 9.34, 8.909], [10.483, 6.829, 2.875], [1.414, 10.539, 9.966], [3.036, 1.052, 7.657], [9.865, 2.574, 5.291], [9.908, 5.744, 8.282], [0.152, 10.71, 6.969], [0.652, 3.23, 7.852], [5.449, 10.025, 6.706], [2.598, 0.001, 1.891], [8.772, 4.279, 2.905], [1.369, 8.036, 9.032], [6.841, 3.239, 5.062], [4.979, 9.471, 1.047], [4.582, 7.42, 2.604], [1.095, 2.672, 2.77], [4.766, 6.319, 0.004], [10.395, 9.9, 0.937]], "Sn": [[3.444, 9.163, 2.621], [0.627, 6.245, 9.321], [7.131, 9.615, 5.697], [4.388, 5.929, 3.902], [7.372, 4.935, 4.234], [2.536, 4.719, 6.352], [0.676, 9.645, 5.297], [2.845, 2.681, 3.778], [1.127, 6.721, 4.209]], "Zn": [[4.991, 0.737, 8.383], [10.834, 0.625, 10.757], [8.876, 8.85, 0.194], [10.071, 5.89, 1.252], [9.058, 7.43, 6.036], [5.137, 3.03, 6.024], [0.765, 8.783, 10.823], [10.118, 2.96, 3.364], [8.312, 0.255, 8.618], [6.988, 3.274, 8.638], [1.764, 10.402, 8.128], [9.317, 8.371, 3.092], [1.768, 3.452, 0.908], [6.13, 0.029, 0.271], [5.53, 0.697, 3.405], [2.407, 2.512, 8.944], [6.498, 6.324, 6.909]]}}, "run_times": ["r²SCAN response to a field in our DFT code, 4 runs (101 to 103 atoms): 29 to 45 s each on one H100."]}